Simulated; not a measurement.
{"formula": "PtSnSe4", "space_group": "P2/m", "property": "band gap under pressure", "method": {"name": "r²SCAN+rVV10, from cells of slightly less and more volume with the shape and atoms relaxed, at 0 K", "program": "dft", "known_error": "In our tests of r²SCAN on nine mostly stiff crystals without moments, the gap's dE/d ln V was on average 1.0 eV from the measured one and its dE/dP 7 meV per GPa, though a soft crystal's error per GPa can be many times that."}, "notes": ["Its molecules, chains or layers are only weakly bound to one another, so the modulus, and any slope per GPa, is rough.", "The slopes leave out spin–orbit coupling, which can change them."], "caution": "The crystal's structure or ground state is in some doubt; see the notes after the results.", "values": {"gap_slope_with_pressure_meV_per_GPa": -247, "gap_slope_with_log_volume_eV": 6.67, "least_direct_gap_slope_with_log_volume_eV": 7.44, "hydrostatic_bulk_modulus_GPa": 27.0}, "structure": {"cell": {"a": 6.519, "b": 3.78, "c": 5.784, "beta": 91.2}, "sites": [["Pt", "1a", 0, 0, 0], ["Sn", "1e", 0.5, 0.5, 0], ["Se", "2m", 0.3171, 0, 0.2601], ["Se", "2n", 0.1432, 0.5, 0.763]], "relaxed_in": "r²SCAN+rVV10", "starting_structure": "a calculated one from the Open Quantum Materials Database"}, "ground_state": {"method": "r²SCAN+rVV10", "program": "dft", "energy_above_hull_meV_per_atom": 13, "band_gap_eV": 0.53, "band_gap_with_spin_orbit_eV": 0.51, "magnetic_order": "none"}, "notes_on_the_results": {"notes": ["With 2% less and more volume (steps of 0.02 in ln V), and the shape and atoms relaxed, the pressure changes by +0.60 and −0.48 GPa, which is a bulk modulus of 27.0 GPa. Each 1% of volume changes a by 0.05%, b by 0.04% and c by 0.91%, and the angles too.", "The r²SCAN+rVV10 gap changes by −134 meV when squeezed and by +133 meV when stretched, so dE/d ln V is 6.67 eV and dE/dP is −247.2 meV per GPa.", "The least direct gap changes by −152 meV when squeezed and by +146 meV when stretched, so its dE/d ln V is 7.44 eV and its dE/dP is −275.9 meV per GPa.", "The remaining notes are on the crystal's structure and ground state.", "The crystal's relaxation moved far from the starting structure.", "The crystal lies 13 meV per atom above another structure of this formula, one from our own calculations in space group P-1.", "At its size, the gap in r²SCAN+rVV10 is typically 20 to 40% too narrow, by our tests, and can be under half the real one."]}, "run_times": {"this_property": ["r²SCAN+rVV10 relaxation in a fixed cell, 9 runs (6 atoms, 280 k-points): from 8 s (1 step) to 15 s (4 steps) on 16 vCPUs (AMD EPYC), summing to 98 s.", "r²SCAN+rVV10 single point with band energies, 3 runs (6 atoms): from 12 s (144 k-points, bands at 48 k-points) to 14 s (168 k-points, bands at 70 k-points) on 4 vCPUs (AMD EPYC), summing to 40 s.", "Together these used 29 vCPU-minutes."]}}